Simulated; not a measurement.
{"formula": "MnGeOS", "space_group": "P4/nmm", "property": "magnetocrystalline anisotropy and orbital moments", "method": {"name": "r²SCAN with spin–orbit coupling, in the projected form, by second variation, summed by tetrahedra", "program": "dft", "known_error": "On 20 ferromagnetic metals in our tests, given their measured structures and orders, it had the measured easy direction for 16 and the anisotropy constant within a factor of two for 10, but another order can reverse its sign. r²SCAN has no unique form for spins that can tilt. On 60 random magnets with small cells, in the DFT code but with smearing, older PAW data and coarser k-meshes, the spin–orbit part in its multicollinear form, which we trust less, differed from the projected form's by a median of 21%, and had the other sign for 6. In the projected form, second variation came within 10% of self-consistent runs for 56 of the 58 of those that had both."}, "notes": ["These values belong to the calculated collinear order, which may well not be the real one, and another order would have others.", "In the calculated order, spins are opposed in all of the Mn–Mn pairs at 2.91 Å and in none at 3.99 Å. The real crystal's pattern can be another.", "The anisotropy is for 0 K, and includes the dipolar energy. We haven't tested the orbital moments against measurements.", "The remaining notes are on the crystal's structure and ground state.", "Without a U, r²SCAN can turn an insulating sulfide or selenide with moments into a metal, as r²SCAN did GaV₄S₈ in our tests, though most such metals had no gap in HSE06 either.", "r²SCAN can give a metal moments that are too large, or that the real one lacks, and can choose the wrong order."], "structure": {"origin_choice": 2, "cell": {"a": 3.991, "c": 8.235}, "sites": [["Mn", "2c", 0.25, 0.25, 0.0426], ["Ge", "2c", 0.25, 0.25, 0.6485], ["O", "2a", 0.75, 0.25, 0], ["S", "2c", 0.25, 0.25, 0.3604]], "relaxed_in": "r²SCAN", "starting_structure": "a calculated one from the Open Quantum Materials Database"}, "values": {"anisotropy_constant_MJ_per_m3": -0.32, "anisotropy_energy_meV_per_magnetic_atom": -0.13, "easy_plane_at_right_angles_to": "c", "direction_is_clear_of_the_k_point_error": true, "orbital_moments_μB": {"spins along c": {"Mn": -0.004, "Ge": -0.011}, "spins along a": {"Mn": 0.001, "Ge": -0.002}}}, "ground_state": {"method": "r²SCAN", "program": "dft", "energy_above_hull_meV_per_atom": 304, "magnetic_order": "antiferromagnetic"}, "notes_on_the_results": {"notes": ["Spin–orbit coupling is added to the collinear state by second variation. In r²SCAN the spin moments within atomic spheres are Mn ±3.82, Ge ±0.03 μB.", "The spins lie in the plane at right angles to c. Along c they cost 0.129 meV per magnetic atom more, so K = −0.316 MJ/m³, to within about 0.056 from the k-points and how they are summed.", "In meV per magnetic atom, the energy along a less that along c is made of −0.127 from spin–orbit coupling in second variation with smearing, −0.046 from removing the smearing and +0.043 from the dipolar fields between the atoms (without a sample's shape). Half the change in each element's spin–orbit energy is Mn −0.010, Ge −0.116, O +0.010, S −0.008. That splits what two elements cause together equally between them, and would add up to the first part if second order were exact.", "Orbital moments are means over a site's atoms, projected on orthogonalised (Löwdin) atomic orbitals, in second variation, and positive where parallel to the atom's spin.", "The dipolar part is summed over the spin density of the run without spin–orbit coupling. It leaves out each atom's field on itself, taking an atom to be all the points that lie nearest to it. With touching spheres as the atoms, it would be +0.073 meV per magnetic atom, in place of +0.043.", "In its projected form, r²SCAN sees the spin density only along the direction that is being tested, so a tilt of the spins away from that direction has no exchange field.", "The finest k-mesh has 5,400 points. The directions' energies are summed on it by tetrahedra, which have no smearing but converge more slowly with the k-mesh. The density, the spin and orbital moments and the elements' shares have a Gaussian smearing of 0.1 eV. The PAW data and the cutoff, of 594 eV, are the defaults of the DFT code.", "The remaining notes are on the crystal's structure and ground state.", "Another structure of this formula, one from OQMD in space group Pca2_1, lies 146 meV per atom below the crystal."]}, "run_times": {"this_property": ["r²SCAN single point (16 atoms, 200 k-points, spin-polarised): 25 s on 8 vCPUs (Intel Xeon).", "NumPy and SciPy, dipolar sum over the spin density: 6 s on 8 vCPUs (Intel Xeon).", "r²SCAN single point with force-theorem magnetic anisotropy, continued from the converged state, 2 runs (16 atoms, 200 k-points, spin-polarised): 3.8 min (1,600-point k-mesh for the non-self-consistent bands) and 7.2 min (5,400-point k-mesh for the non-self-consistent bands) on 8 vCPUs (Intel Xeon).", "Together these used 91 vCPU-minutes."]}}